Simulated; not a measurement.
{"formula": "SrPd2AsP", "space_group": "I4/mmm", "property": "plasma frequency and Fermi velocity", "method": {"name": "r²SCAN", "program": "The DFT code and BoltzTraP2 26.3.1", "known_error": "In our tests on 28 metals, its plasma frequencies missed the measured ones by 13% in the median and were mostly too high, most of all in the magnets Fe and FeSn, at 1.7 and 2.6 times the measured."}, "notes": ["BoltzTraP2 interpolated the bands from 684 irreducible k-points. The sums over the Fermi surface are at 300 K, without spin–orbit coupling. The plasma frequency is Drude's, unscreened. All electrons are taken to have one mean free path λ, which isn't calculated. Correlations that make electrons heavier are left out."], "structure": {"cell": {"a": 4.375, "c": 20.051}, "sites": [["Sr", "4e", 0, 0, 0.1272], ["Pd", "4c", 0, 0.5, 0], ["Pd", "4e", 0, 0, 0.3014], ["As", "4e", 0, 0, 0.4295], ["P", "4d", 0, 0.5, 0.25]], "relaxed_in": "r²SCAN", "starting_structure": "a calculated one, made by putting other elements into a structure from the Materials Project or the Crystallography Open Database and relaxing it with the learned potential PET-OMat"}, "values": {"plasma_frequency_eV": 3.87, "rms_fermi_velocity_1e5_m_per_s": 5.56, "resistivity_times_mean_free_path_1e-16_ohm_m2": 20.0, "lowest_plasma_frequency_eV": 1.76, "highest_plasma_frequency_eV": 4.58, "resistivity_times_mean_free_path_along_best_axis_1e-16_ohm_m2": 14.6, "resistivity_times_mean_free_path_along_worst_axis_1e-16_ohm_m2": 78.9}, "ground_state": {"method": "r²SCAN", "program": "dft", "energy_above_hull_meV_per_atom": 22, "magnetic_order": "none"}, "notes_on_the_results": {"notes": ["The plasma frequency is 4.58 eV in the ab plane and 1.76 along c, with a root mean square of 3.87. On their own k-mesh, these sums have 0.36 states per eV and atom at the Fermi level.", "The resistivity times λ is 14.6 × 10⁻¹⁶ Ω m² in the ab plane and 78.9 along c, with a harmonic mean of 20.0."]}, "run_times": {"this_property": ["r²SCAN single point with band energies (10 atoms, 243 k-points, bands at 60 k-points): 20 s on 4 vCPUs (AMD EPYC).", "r²SCAN single point with band energies, 6 runs (10 atoms, 243 k-points): from 9 s (bands at 108 k-points) to 17 s (bands at 684 k-points) on 16 vCPUs (AMD EPYC), summing to 72 s.", "BoltzTraP2, band interpolation and Boltzmann transport, 4 runs (10 atoms, 5 bands): from 5 s (264 irreducible k-points) to 8 s (684 irreducible k-points) on 4 vCPUs (AMD EPYC), summing to 25 s.", "Together these used 22 vCPU-minutes."]}}